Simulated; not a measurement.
{"formula": "Sr2MnPt3As4", "space_group": "P-4m2", "property": "relaxed structure and formation energy", "method": {"name": "r²SCAN", "program": "our DFT code", "known_error": "On magnetic metals in our tests, it missed measured formation enthalpies by 0.08 eV per atom and volumes by 2% on average. Its competing phases and elements may have used any of our builds. Put on one zero, their energies agreed within 0.13 meV per atom in nine of ten, but about one magnetic run in fifty ended in another state."}, "notes": ["A learned potential took the relaxation's first steps, and DFT finished it. No distortion of lower symmetry was looked for, except any that an order of spins or orbitals brings, so the crystal may be unstable against one.", "The values with spin–orbit coupling rest on a further run, with no atom moved and the spins started along c. All the others leave it out. In our tests on six compounds, our DFT code and VASP differed by 0.01 eV per atom on average in the coupling's effect on the formation energy.", "The hull is built from a list of measured and predicted phases of these elements, in the same method. Most of those were relaxed by a learned potential and then loosely by DFT, which in a few left the potential's cell as it was.", "In our tests the cohesive energies of 22 transition metals missed by 0.4 eV per atom on average, and a compound carries its elements' errors in proportion.", "The states at the Fermi level are averaged over about 0.1 eV.", "A label such as Pt1 counts that element's sites, in the structure's order.", "Our list of phases has no other structure of this formula, so none was compared.", "r²SCAN can give a metal moments that are too large, or that the real one lacks, and can choose the wrong order."], "caution": "Some of these results are doubtful; see the notes after them.", "structure": {"cell": {"a": 4.427, "c": 10.276}, "sites": [["Sr", "2g", 0, 0.5, 0.2565], ["Mn", "1a", 0, 0, 0], ["Pt", "1b", 0.5, 0.5, 0], ["Pt", "2g", 0, 0.5, 0.6165], ["As", "1c", 0.5, 0.5, 0.5], ["As", "1d", 0, 0, 0.5], ["As", "2g", 0, 0.5, 0.8641]], "relaxed_in": "r²SCAN", "before_relaxation": {"source": "a calculated one from the Alexandria database", "space_group": "P-4m2", "cell": {"a": 4.429, "c": 10.414}, "sites": [["Sr", "2g", 0, 0.5, 0.2537], ["Mn", "1a", 0, 0, 0], ["Pt", "1b", 0.5, 0.5, 0], ["Pt", "2g", 0, 0.5, 0.6216], ["As", "1c", 0.5, 0.5, 0.5], ["As", "1d", 0, 0, 0.5], ["As", "2g", 0, 0.5, 0.8665]]}}, "values": {"formation_energy_eV_per_atom": -0.871, "energy_above_hull_meV_per_atom": 82, "cohesive_energy_eV_per_atom": 4.41, "band_gap_eV": 0.0, "states_at_fermi_level_per_eV_per_atom": 0.28, "unenhanced_sommerfeld_coefficient_mJ_per_K2_per_mol_of_atoms": 0.66, "density_g_per_cm3": 9.19, "volume_Å3_per_atom": 20.14, "magnetic_order": "ferromagnetic", "kind_of_order_is_decided_in_this_method": false, "net_moment_μB_per_formula_unit": 4.23, "formation_energy_with_spin_orbit_eV_per_atom": -0.856, "band_gap_with_spin_orbit_eV": 0.0, "states_at_fermi_level_with_spin_orbit_per_eV_per_atom": 0.3, "dimensions_of_bonding": 3, "is_polar": false, "nearest_neighbours_Å": {"Pt–As": 2.52, "Mn–As": 2.62, "Sr–As": 3.34}, "neighbours": {"Sr": "8 As (4 at 3.34 and 4 at 3.37 Å) [1 more As at 4.03 Å]", "Mn": "4 As at 2.62 Å and 4 Pt at 3.13 Å [MnAs₄ tetrahedron, angles 107 to 115°]", "Pt1": "4 As at 2.62 Å and 4 Mn at 3.13 Å [PtAs₄ tetrahedron, angles 107 to 115°]", "Pt2": "5 As (4 at 2.52 and 1 at 2.54 Å) [distorted PtAs₅ square pyramid]", "As1 and As2": "4 Pt at 2.52 Å and 4 Sr at 3.34 Å", "As3": "3 Pt (1 at 2.54 and 2 at 2.62 Å), 2 Mn at 2.62 Å and 4 Sr at 3.37 Å"}, "shortest_distances_of_other_pairs_Å": {"Sr–Pt": 3.39, "Sr–Mn": 3.44, "Pt–Pt": 3.94}, "lowest_mixture_of_other_formulas": [{"formula": "SrPtAs", "space_group": "I4_1md", "share_of_atoms": 0.4, "formation_energy_eV_per_atom": -1.164, "structure_is_from": "Alexandria"}, {"formula": "SrPt4As6", "space_group": "C2/c", "share_of_atoms": 0.367, "formation_energy_eV_per_atom": -0.769, "structure_is_from": "the Materials Project"}, {"formula": "SrMn2As2", "space_group": "P-3m1", "share_of_atoms": 0.167, "formation_energy_eV_per_atom": -0.929, "structure_is_from": "the Materials Project"}, {"formula": "MnPt", "space_group": "P4/mmm", "share_of_atoms": 0.067, "formation_energy_eV_per_atom": -0.76, "structure_is_from": "the Materials Project"}], "energy_above_that_mixture_meV_per_atom": 82}, "notes_on_the_results": {"notes": ["Through its 8 As, Sr shares faces with 4 Sr and 5 Pt, edges with 4 Sr, 2 Mn and 2 Pt, and corners with 4 Sr, 4 Mn and 8 Pt. Through its 4 As, Mn shares edges with 4 Sr and 4 Pt, and corners with 8 Sr, 4 Mn (Mn–As–Mn 115°) and 4 Pt. Through its 4 As, Pt1 shares edges with 4 Sr and 4 Mn, and corners with 8 Sr and 8 Pt (Pt–As–Pt 115 to 122°). Through its 5 As, Pt2 shares faces with 5 Sr, edges with 4 Pt, and corners with 4 Sr, 2 Mn and 6 Pt (Pt–As–Pt 122 to 123°).", "The formation energy is relative to fcc Sr (ferromagnetic in r²SCAN, unlike the real metal; the moments lower that metal by about 8 meV per Sr atom), antiferromagnetic δ-Mn (lower in r²SCAN than its usual form), fcc Pt and black As (not its usual form).", "The magnetic order is undecided, since the lowest states are too close to rank with confidence."]}, "run_times": {"relaxation_and_ground_state": ["The learned potential PET-OMat, first guess at the structure, which DFT may not use (10 atoms): 9 s on 4 vCPUs (AMD EPYC).", "Our DFT code, r²SCAN single point, 5 runs (10 atoms, spin-polarised): from 17 s (75 k-points) to 27 s (256 k-points, light settings) on 4 vCPUs (AMD EPYC), summing to 1.9 min.", "Our DFT code, r²SCAN single point, 10 runs (spin-polarised): from 15 s (10 atoms, 432 k-points) to 70 s (40 atoms, 50 k-points, light settings) on 16 vCPUs (AMD EPYC), summing to 5.6 min.", "Our DFT code, r²SCAN relaxation, 3 runs (spin-polarised): from 22 s (10 atoms, 196 k-points, 5 steps) to 99 s (20 atoms, 256 k-points, 4 steps) on 16 vCPUs (AMD EPYC), summing to 2.9 min.", "Our DFT code, r²SCAN single point with band energies (10 atoms, 512 k-points, bands at 115 k-points, spin-polarised): 36 s on 16 vCPUs (AMD EPYC).", "Our DFT code, r²SCAN single point with density of states (10 atoms, 147 k-points, 1,176-point k-mesh for the density of states, spin-polarised): 28 s on 16 vCPUs (AMD EPYC).", "Our DFT code, r²SCAN+SOC single point with density of states (10 atoms, 147 k-points, 1,176-point k-mesh for the density of states): 57 s on 16 vCPUs (AMD EPYC).", "Together these used 2.9 vCPU-hours."]}}